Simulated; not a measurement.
{"formula": "HgAl2Se4", "space_group": "I-4", "property": "quasiparticle band gap", "method": {"name": "G₀W₀ from r²SCAN, without phonons or spin–orbit coupling, but for the values that name the coupling", "program": "dft", "known_error": "In our tests on 16 semiconductors with heavy atoms, none an oxide, G₀W₀ from r²SCAN missed the measured band gap by 0.2 eV on average without spin–orbit coupling, and by 0.13 with it."}, "notes": ["For the gap with spin–orbit coupling, each band edge is moved as the coupling moves it in r²SCAN.", "Excitons absorb light below this gap: by some tens of meV in a covalent semiconductor, by up to several tenths of an eV in an oxide, and by 1 to 4 eV where molecular ions or separate groups, such as NO₂⁻ or VO₄³⁻, hold them.", "The DFT code gives the quasiparticle levels, and our own scripts extrapolate them in plane waves and k-points and interpolate them onto a denser mesh of k-points.", "Coordinates of k are in the reciprocal axes of the conventional cell."], "caution": "Some of these results are doubtful; see the notes after them.", "values": {"band_gap_eV": 2.88, "gap_type": "direct, or nearly so", "valence_top_at": "Γ", "conduction_bottom_at": "Γ", "least_direct_gap_eV": 2.88, "numerical_error_eV": 0.08, "quasiparticle_weight_at_valence_top": 0.77, "quasiparticle_weight_at_conduction_bottom": 0.8, "gap_between_the_same_states_in_r²SCAN_eV": 1.94, "gap_between_the_same_states_with_bare_exchange_eV": 7.9, "band_gap_with_spin_orbit_eV": 2.77, "gap_type_with_spin_orbit": "direct", "least_direct_gap_with_spin_orbit_eV": 2.77}, "structure": {"cell": {"a": 5.811, "c": 10.819}, "sites": [["Hg", "2a", 0, 0, 0], ["Al", "2b", 0, 0, 0.5], ["Al", "2c", 0, 0.5, 0.25], ["Se", "8g", 0.2279, 0.2307, 0.6377]], "relaxed_in": "r²SCAN", "starting_structure": "a measured one from the Crystallography Open Database"}, "ground_state": {"method": "r²SCAN", "program": "dft", "energy_above_hull_meV_per_atom": 0, "band_gap_eV": 1.94, "band_gap_with_spin_orbit_eV": 1.82, "magnetic_order": "none"}, "notes_on_the_results": {"notes": ["Other k-points, in another valley or along a flat band, lie so near an edge in energy that whether the gap is direct is too close to tell. Taken at face value, the valence band is 0.02 eV lower at a point near k = (0.25, 0, 0.5) than at Γ.", "On 32 k-points, with the screening and the empty bands cut off at 100 eV, G₀W₀'s gap is an unconverged 2.76 eV. Extrapolating the mesh, from 16 and 32 points, changes that by +0.07 eV. Extrapolating the basis, by runs with harder PAW files and cutoffs of up to 260 eV on a coarser mesh, and by a remainder that is fitted to higher cutoffs in small cells, changes it by +0.05 eV. The numerical error is about ±0.08 eV, mostly from the k-mesh.", "The remaining notes are on the crystal's structure and ground state.", "Learned potentials relaxed some other structures of this formula and put them higher, and DFT didn't calculate them, so one may still be lower."]}, "run_times": {"this_property": ["G₀W₀@r²SCAN quasiparticle energies with their ground state, 6 runs (7 atoms): from 10 s (4 k-points, 460 bands, 100 eV screening cutoff) to 99 s (4 k-points, 1,792 bands, 260 eV screening cutoff) on 4 vCPUs (Intel Xeon), summing to 3.8 min.", "r²SCAN single point with band energies (7 atoms, 4×4×4 k-mesh, bands at 6 k-points): 10 s on 4 vCPUs (Intel Xeon).", "r²SCAN+SOC single point with band energies (7 atoms, 4×4×4 k-mesh, with a search for the band edges over many further k-points): 13 s on 16 vCPUs (Intel Xeon).", "Together these used 19 vCPU-minutes."]}}